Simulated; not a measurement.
{"formula": "CuFeS2", "space_group": "I-42d", "property": "sound speeds, the Debye temperature, and rough estimates of the thermal conductivity", "method": {"name": "Christoffel's equation for sound, starting from the crystal as relaxed in r²SCAN+D4", "program": "dft", "run_in": "r²SCAN+D4", "by_quantity": ["Debye temperature, longitudinal speed of sound, transverse speed of sound: r²SCAN+D4, from the elastic constants"], "in_general": "The elastic constants, from strained cells in the ground state's own method, give the speeds and the Debye temperature. Cahill's model gives the conductivity of a glass, and Slack's formula a rough one for the crystal, with no scattering calculated and the anharmonicity guessed from Poisson's ratio. In our test on 51 measured crystals, with r²SCAN's elastic constants, Slack's was typically off by a factor of 2.6, either way. The ground state's own program gives the stresses. Our own scripts fit the elastic constants to them, and apply the published formulas."}, "structure": {"cell": {"a": 5.24, "c": 10.348}, "sites": [["Cu", "4a", 0, 0, 0], ["Fe", "4b", 0, 0, 0.5], ["S", "8d", 0.2545, 0.25, 0.125]], "relaxed_in": "r²SCAN+D4", "starting_structure": "a measured one from the Crystallography Open Database"}, "values": {"longitudinal_sound_speed_of_a_polycrystal_in_km/s": 5.32, "shear_sound_speed_of_a_polycrystal_in_km/s": 2.48, "Debye_mean_of_the_sound_speeds_in_km/s": 2.78, "highest_sound_speed_in_any_direction_in_km/s": 5.55, "lowest_sound_speed_in_any_direction_in_km/s": 2.02, "acoustic_impedance_of_a_polycrystal_in_MRayl": 22.8, "Debye_temperature_from_the_elastic_constants_in_K": 317, "least_lattice_thermal_conductivity_at_300_K_by_Cahill's_model_in_W/(m_K)": 0.76, "lattice_thermal_conductivity_at_300_K_by_Slack's_formula_in_W/(m_K)": 1.9}, "notes_on_the_results": {"notes": ["Sound, from the elastic constants by the DFT code's r²SCAN+D4: in a polycrystal 5.32 km/s lengthwise and 2.48 in shear, from a bulk modulus of 86.1 GPa, a shear modulus of 26.5 GPa and a density of 4.29 g/cm³. Its acoustic impedance is 22.8 MRayl.", "The three waves' speeds in km/s are 5.10, 2.83 and 2.83 along a; 4.99, 2.83 and 2.83 along c. Over all directions they range from 2.02 to 5.55.", "Debye temperature: 317 K, from a mean speed of 2.78 km/s, which is over the single crystal's directions and weights the slowest waves most.", "Cahill's model gives 0.76 W/(m K) at 300 K for the conductivity that its lattice would have as a glass, which is roughly the least that it could have.", "Slack's formula gives 1.9 W/(m K) at 300 K, for 8 atoms in the primitive cell and a Grüneisen parameter of 2.22, which is only guessed from Poisson's ratio, 0.36. No scattering of phonons was calculated.", "A scan of these strained cells with the program dftd4 found no sharp step in D4."]}, "run_times": {"this_calculation": ["r²SCAN+D4 relaxation in a fixed cell for the elastic constants, 5 runs (8 atoms, 400 k-points, spin-polarised): from 32 s (1 step) to 6.0 min (5 steps) on 16 vCPUs (Intel Xeon), summing to 17 min.", "dftd4, D4 dispersion coefficients under strain (8 atoms): 1 s on 4 vCPUs (AMD EPYC).", "Together these used 4.5 vCPU-hours."]}}